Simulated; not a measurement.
{"material": "A free film of monoclinic (P2₁/c) HfO2 with (010) faces, 5 layers of cations thick, at its crystal's own lattice, bare", "series": ["A free film of HfO2 with faces that come from the fluorite cube's {100}, 5 layers of cations thick, at its crystal's own lattice, bare. What changes is the phase and its face.", "A free film of monoclinic (P2₁/c) HfO2 with (010) faces, at its crystal's own lattice, bare. What changes is the thickness.", "A free film of a compound in the phase monoclinic (P2₁/c) with (010) faces, 5 layers of cations thick, at its crystal's own lattice, bare. What changes is the compound."], "method": "Plane-wave PAW DFT in VASP 6.6.1, with static nuclei and a 600 eV cutoff, on a neutral periodic film of Hf10O20 with 14 Å of vacuum and a dipole correction. It was cut from the crystal's r²SCAN+rVV10 structure (indexed on a cell of 5.087, 5.183 and 5.249 Å at 90.0°, 99.3° and 90.0°), with a face of 5.087 × 5.249 Å at 80.7°. Energies are on a 2×2 k-mesh that is shifted off Γ. Levels are on a 2×2 one with Γ, which can miss a band's edge, and so are HSE06's energies, as differences from r²SCAN+rVV10's. One-shot HSE06 is HSE06's energy and levels on r²SCAN+rVV10's orbitals, without self-consistency. There is no vibrational energy, substrate or electrode. The learned potential PET-MAD, with an electrostatic term of ours, relaxed 164 arrangements of a face on 1 cut between the layers of cations, with the inside held, and then 27 whole films. It also relaxed 20 starts made from the forms that like films take at another thickness or strain, in a smaller cell or in a like compound. With steps from PET-MAD, r²SCAN+rVV10 relaxed 4 structures, and this is the lowest that keeps the phase. The others ended +0.00, +1.22 and +1.32 eV from it. One that only DFT keeps may have little or no barrier against leaving its phase. No larger cell was searched, and no other phase unless this film or a like one fell into it. Every atom was free, with no symmetry. The other functionals' values are single points on that structure and on its crystal's. By our own marks, a film keeps its phase if at most a twentieth of its middle layers' bonds break, as few are new, and as vectors they lie within 0.42 Å of the crystal's on average. A bond that moves by over 1.2 Å counts as broken.", "known_errors": ["r²SCAN+rVV10's bare surface energies, as means over Wulff shapes, against 17 measured on oxides, nearly all by calorimetry on powders: 28% off on average (our mark is 25%), and 7 are too large in size; the changes between them are 79% off (mark 50%), and 37 of 49 go the right way. This missed our marks. The measurements disagree too: monoclinic ZrO2 has 3.45 J/m² by its heat of solution (Radha et al., 2009), and 1.93 by that of adsorbing water (Drazin and Castro, 2015).", "r²SCAN+rVV10's shifts of the outer atoms, against 18 from diffraction on TiO2, Al2O3, MgO and ZnO: 64% off on average (our mark is 40%), and 12 are too large in size; 16 of 18 have the right sign. This missed our marks.", "The crystals' ionisation energies in HSE06, one-shot or self-consistent, against 9 from photoemission on oxides and GaN: 7% off on average (our mark is 10%), and 3 are too large in size; the changes between them are 71% off (mark 50%), and 24 of 27 go the right way. This missed our marks.", "A search with twice the effort, from another seed, found a lower form, by over 0.02 J/m², in 0 of 40 bare films that keep their phase. The largest gain was 0.00 J/m², or 0% of their mean surface energy.", "The records give the forms so found, but a film with no such start may have missed as much.", "In PBEsol, Quantum ESPRESSO's energies for each area differ from VASP's by 1.1% on average, in 82 of our bare films.", "On average over the 348 of our bare HfO2 films that had both, one-shot HSE06 differs from self-consistent HSE06 by 0.3% in the energy for each area, +0.05 eV (+0.6%) in the ionisation energy and +0.13 eV (+2.5%) in the gap.", "Another code, our DFT code, with its own PAW files, puts the polar, antipolar and tetragonal crystals' r²SCAN+rVV10 energies over the monoclinic's within 2.1 meV per cation of VASP's, and within 3.5%."], "thickness_at_the_crystal's_density_nm": 1.3, "r²SCAN+rVV10_phase": "Of the 28 bonds that its middle has as cut, it has broken 2, and it has made 0 new. As vectors they lie 0.42 Å from the crystal's. The coordination there is 6.6. That fails our marks, as its faces' rearrangement reaches its middle. But we count it as keeping its phase, since each half lies within 0.2 Å of a face of our film of 6 layers, which passes them, and their surface energies agree within 0.05 J/m² in r²SCAN+rVV10.", "energies": {"about": "The film's energy over that of its crystal, for the area of its two faces, so it's their mean.", "surface_energy_J_per_m2": {"r²SCAN+rVV10": 1.795, "r²SCAN": 1.568, "PBEsol": 1.481, "LDA": 1.728, "one-shot HSE06": 1.441, "HSE06": 1.44, "spread_as_percent_of_the_main_value": 20}, "the_compound's_usual_phase": "monoclinic (P2₁/c)", "the_film's_energy_over_that_phase's_crystal_meV_per_cation": {"r²SCAN+rVV10": 590.5, "r²SCAN": 515.9, "PBEsol": 487.2, "LDA": 568.5, "one-shot HSE06": 474.1, "HSE06": 473.7}}, "r²SCAN+rVV10_stress": {"about": "The film's stress beyond its crystal's, as the mean of its two faces. It's positive where a face would shrink, and x is along the cell's first axis.", "surface_stress_N_per_m": {"xx": 0.38, "yy": 5.28, "xy": 0.26}}, "levels_eV": {"the_top's_vacuum_over_the_bottom's": {"r²SCAN+rVV10": 0.0, "r²SCAN": 0.0, "PBEsol": 0.0, "LDA": 0.0, "HSE06": 0.0}, "about_the_edges": "Against the vacuum beside each face. The film's own edges are its last filled and first empty levels, wherever in the film they lie. The crystal's edges are those of the bulk, placed by the mean potential at the middle layers' cations, so they leave out surface states and confinement.", "the_film's_own_edges": {"r²SCAN+rVV10": {"top": {"ionisation_energy": 8.22, "electron_affinity": 4.31}, "bottom": {"ionisation_energy": 8.22, "electron_affinity": 4.31}, "gap": 3.9}, "one-shot HSE06": {"top": {"ionisation_energy": 8.96, "electron_affinity": 3.86}, "bottom": {"ionisation_energy": 8.96, "electron_affinity": 3.86}, "gap": 5.1}, "HSE06": {"top": {"ionisation_energy": 8.97, "electron_affinity": 3.97}, "bottom": {"ionisation_energy": 8.98, "electron_affinity": 3.97}, "gap": 5.01}}, "the_crystal's_edges": {"r²SCAN+rVV10": {"top": {"ionisation_energy": 8.24, "electron_affinity": 3.68}, "bottom": {"ionisation_energy": 8.24, "electron_affinity": 3.68}, "gap": 4.55}, "one-shot HSE06": {"top": {"ionisation_energy": 8.97, "electron_affinity": 3.22}, "bottom": {"ionisation_energy": 8.97, "electron_affinity": 3.22}, "gap": 5.75}, "HSE06": {"top": {"ionisation_energy": 8.99, "electron_affinity": 3.33}, "bottom": {"ionisation_energy": 8.99, "electron_affinity": 3.33}, "gap": 5.66}}}, "r²SCAN+rVV10_structure": {"about": "Coordinations are Hoppe's effective ones, with their weighted bond lengths. An anion's charge is Bader's, with its hydrogens'. A face's anions are those down to 1.2 Å under its outer layer of cations.", "space_group_within_0.05_A": "P-1", "its_cut_leaves_two_like_faces": true, "the_crystal": {"coordination": 6.8, "bond_A": 2.125, "bader_charge_e": 2.65, "anions": ["4 O on 3 cations at 2.08 Å, -1.30 e", "4 O on 4 cations at 2.19 Å, -1.35 e"]}, "layers_of_cations_from_the_top": {"coordination": [5.3, 6.5, 6.6, 6.5, 5.3], "bond_A": [2.078, 2.125, 2.12, 2.125, 2.078], "bader_charge_e": [2.61, 2.64, 2.65, 2.64, 2.61]}, "spacings_between_them_A": [2.375, 2.615, 2.615, 2.375], "their_changes_from_the_crystal's_percent": [-8.4, 0.9, 0.9, -8.4], "each_face's_anions_and_any_foreign_ones_inside": {"top": ["2 O on 2 cations at 1.98 Å, -1.24 e", "2 O on 4 cations at 2.21 Å, -1.37 e"], "bottom": ["2 O on 2 cations at 1.98 Å, -1.24 e", "2 O on 4 cations at 2.21 Å, -1.37 e"]}, "cell_A": [[5.087, 0.0, 0.0], [0.849, 5.18, 0.0], [0.0, 0.0, 26.1]], "fractional_positions": {"O": "0.5086 0.0081 0.7317; 0.0061 0.5131 0.7314; 0.0053 0.0078 0.6618; 0.5081 0.5116 0.6596; 0.4919 0.0177 0.6320; 0.0135 0.4919 0.6312; 0.8948 0.8938 0.5670; 0.4681 0.4755 0.5554; 0.3717 0.9511 0.5369; 0.9458 0.3637 0.5353; 0.0665 0.6374 0.4646; 0.6406 0.0500 0.4631; 0.5441 0.5256 0.4446; 0.1175 0.1073 0.4330; 0.9989 0.5092 0.3688; 0.5205 0.9834 0.3680; 0.5044 0.4895 0.3404; 0.0071 0.9933 0.3382; 0.0066 0.4881 0.2686; 0.5040 0.9931 0.2683", "Hf": "0.2576 0.2607 0.6913; 0.7552 0.7592 0.6910; 0.2544 0.7669 0.6006; 0.7649 0.2528 0.5998; 0.7244 0.7215 0.5076; 0.2878 0.2797 0.4924; 0.2474 0.7484 0.4002; 0.7579 0.2342 0.3994; 0.2573 0.2418 0.3090; 0.7550 0.7404 0.3087"}}, "run_times": ["a crystal's r²SCAN+rVV10 relaxation in VASP, with steps from PET-MAD, 3 runs (12 to 24 atoms): 415 to 482 s each on 16 vCPUs (AMD EPYC).", "a search of the faces with the learned potential PET-MAD, 2 runs (30 atoms): 169 to 259 s each on 16 vCPUs (AMD EPYC).", "a film's r²SCAN+rVV10 relaxation in VASP, with steps from PET-MAD, 4 runs (30 atoms): 341 to 903 s each on 16 vCPUs (AMD EPYC).", "relaxations with the learned potential PET-MAD, 2 runs (30 atoms): 39 to 45 s each on 8 vCPUs (AMD EPYC).", "a film's single points in VASP, in r²SCAN+rVV10, r²SCAN, PBEsol and the LDA, with Bader's charges by critic2 (30 atoms): 325 s on 16 vCPUs (Intel Xeon).", "a film's one-shot HSE06 single point in VASP, after one in r²SCAN+rVV10 (30 atoms): 213 s on 16 vCPUs (Intel Xeon).", "a film's HSE06 single point in VASP, after one in r²SCAN+rVV10 (30 atoms): 1,334 s on 16 vCPUs (Intel Xeon).", "a crystal's single points in VASP, in r²SCAN+rVV10, r²SCAN, PBEsol and the LDA, with Bader's charges by critic2 (12 atoms): 205 s on 8 vCPUs (AMD EPYC).", "a crystal's one-shot HSE06 single point in VASP, after one in r²SCAN+rVV10, 2 runs (12 atoms): 109 to 135 s each on 8 vCPUs (AMD EPYC).", "a crystal's HSE06 single point in VASP, after one in r²SCAN+rVV10 (12 atoms): 406 s on 16 vCPUs (Intel Xeon).", "a crystal's single points in VASP, in r²SCAN+rVV10, r²SCAN, PBEsol and the LDA, with Bader's charges by critic2 (12 atoms): 176 s on 16 vCPUs (AMD EPYC).", "a crystal's HSE06 single point in VASP, after one in r²SCAN+rVV10 (12 atoms): 583 s on 32 vCPUs (AMD EPYC).", "a crystal's r²SCAN+rVV10 relaxation in VASP, with steps from PET-MAD, 6 runs (12 atoms): 264 to 519 s each on 8 vCPUs (AMD EPYC)."]}